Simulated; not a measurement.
{"formula": "Y4Sc3Pd2", "space_group": "C2/m", "property": "magnetic ground state among collinear orders", "method": {"name": "r²SCAN", "program": "dft", "known_error": "On metals with no moment on V to Ni or in an f shell in our tests, it told rightly whether a magnet has a net moment or is an antiferromagnet in 4 of 7, gave moments to 7 of 18 that have no magnetic order, and made weak magnets' moments several times too large. Its competing phases and elements may have used any of our builds. Put on one zero, their energies agreed within 0.13 meV per atom in nine of ten, but about one magnetic run in fifty ended in another state."}, "notes": ["The moments are spins alone, and a site's is that within a sphere whose radius is about 0.4 of its atom's shortest bond.", "A label such as Y1 counts that element's sites, in the structure's order.", "r²SCAN can give a metal moments that are too large, or that the real one lacks, and can choose the wrong order."], "caution": "Some of these results are doubtful; see the notes after them.", "structure": {"cell": {"a": 16.523, "b": 3.578, "c": 8.791, "beta": 114.09}, "sites": [["Y", "4i", 0.2363, 0, 0.1693], ["Y", "4i", 0.3761, 0, 0.6164], ["Sc", "2a", 0, 0, 0], ["Sc", "4i", 0.0678, 0, 0.6821], ["Pd", "4i", 0.3914, 0, 0.0616]], "relaxed_in": "r²SCAN", "starting_structure": "a calculated one from the Alexandria database"}, "values": {"magnetic_order": "antiferromagnetic", "kind_of_order_is_decided_in_this_method": true, "net_moment_μB_per_formula_unit": 0.0, "site_moments_μB": {"Y1": [0.07, -0.07], "Y2": [0.17, -0.17], "Sc2": [0.12, -0.12]}, "list_of_orders": [{"order": "the ground state's order (spins opposed in all of the Sc2–Sc2 pairs at 3.07 Å, all of the Y2–Y2 pairs at 4.22 Å and all at 6.32 Å)", "energy_meV_per_magnetic_atom": -8.1}, {"order": "spins opposed in all of the Sc2–Sc2 pairs at 3.07 Å, none of the Y2–Y2 pairs at 4.22 Å and all at 6.32 Å", "energy_meV_per_magnetic_atom": -4.2}, {"order": "spins opposed in all of the Sc2–Sc2 pairs at 3.07 Å, all of the Sc1–Sc2 pairs at 3.40 Å, all of the Y2–Y2 pairs at 4.22 Å and none at 6.32 Å", "energy_meV_per_magnetic_atom": -3.9}, {"order": "parallel spins", "energy_meV_per_magnetic_atom": 0}]}, "ground_state": {"method": "r²SCAN", "program": "dft", "energy_above_hull_meV_per_atom": 80}, "notes_on_the_results": {"notes": ["By their coarse meshes of k-points, the list's energies can be several meV off.", "Spins are opposed in all of the Sc2–Sc2 pairs at 3.07 Å and in all of the Sc2–Y2 pairs at 3.48 Å.", "This is the lowest state found from 14 collinear starts. The list's distances and energies, per magnetic atom, are from rougher runs with fewer k-points, on the structure relaxed from parallel spins. With the two compared states relaxed and with the full k-points, this state lies 6.8 meV per magnetic atom below parallel spins. The list leaves out further states, from −2.7 up. The atoms that count as magnetic here are half of the Y and 2/3 of the Sc."]}}